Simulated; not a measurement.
{"formula": "Ba3Sb2O", "space_group": "Pbam", "property": "lattice thermal conductivity", "of": {"temperature_K": 300}, "method": {"name": "the phonons' Boltzmann equation with three-phonon, four-phonon and isotope scattering, and wave-like tunnelling between branches, on forces from r²SCAN+rVV10", "program": "The DFT code, phono3py 4.13 and FourPhonon 1.3, with our own scripts for the force constants", "known_error": "In our test of r²SCAN near 300 K on 44 crystals that are bonded in three dimensions, it lay typically 13% above single crystals' measured values and 50% above polycrystals', and one in ten was off by a factor of 2."}, "notes": ["The conductivity is a mean over directions, for the perfect lattice as it is at 0 K, whether or not that survives to this temperature.", "The force constants were fitted to the forces in 58 randomly displaced supercells, with Born charges found by perturbation theory with r²SCAN.", "The strongest bonds set the cubic forces' share, which says little of a loosely held atom.", "The carriers' medians are weighted by the heat that each mode carries, and that of the free path needn't be the product of the other two. These medians follow whichever modes still carry the heat, so more scattering can raise them.", "Branches are counted from the lowest at each wavevector.", "The phonons' mesh has 275 wavevectors, and a listed mode's share of the heat is that of all its equivalent wavevectors together. The modes nearest Γ also stand for the longer waves that the mesh misses, so their shares, and those of the lowest frequencies, depend on the mesh.", "Tunnelling between branches is in the conductivity, and is left out of the shares of the heat and of the medians.", "An element's sites are numbered in the order in which the structure lists them.", "Wavevectors q are in the reciprocal axes of the conventional cell.", "The values leave out spin–orbit coupling.", "The remaining notes are on the crystal's structure and ground state.", "Without spin–orbit coupling, a narrow gap in r²SCAN+rVV10 of a compound of Sb, Te, Hg or Tl can be too wide as well as too narrow."], "structure": {"cell": {"a": 12.45, "b": 12.689, "c": 5.087}, "sites": [["Ba", "4g", 0.0289, 0.1734, 0], ["Ba", "4g", 0.1812, 0.5157, 0], ["Ba", "4h", 0.2445, 0.7391, 0.5], ["Sb", "4h", 0.0121, 0.3879, 0.5], ["Sb", "4h", 0.1121, 0.9785, 0.5], ["O", "4g", 0.2299, 0.1942, 0]], "relaxed_in": "r²SCAN+rVV10", "starting_structure": "a measured one from the Crystallography Open Database"}, "values": {"conductivity_W_per_m_K": 1.2, "conductivity_by_axis_W_per_m_K": {"a": 1.1, "b": 0.88, "c": 1.5}, "isotopically_pure_conductivity_W_per_m_K": 1.2, "conductivity_in_100_nm_grains_W_per_m_K": 0.92, "conductivity_by_axis_within_one_100_nm_grain_W_per_m_K": {"a": 0.87, "b": 0.69, "c": 1.2}, "frequency_below_which_heat_is_carried_in_100_nm_grains_cm-1": {"50%": 39, "90%": 90}, "percent_of_heat_by_the_lowest_three_branches_in_100_nm_grains": 45, "lattice_thermal_diffusivity_mm2_per_s": 0.97, "isochoric_heat_capacity_MJ_per_m3_K": 1.19, "heat_carriers": {"median_free_path_nm": 17, "median_speed_km_per_s": 1.7, "median_lifetime_ps": 8.9, "percent_of_heat_capacity_that_carries_half_the_heat": 1.2}, "frequency_below_which_heat_is_carried_cm-1": {"50%": 32, "90%": 81}, "percent_of_heat_by_frequency_cm-1": {"0 to 20": 24, "20 to 40": 37, "40 to 60": 19, "60 to 80": 9, "80 to 100": 4, "100 to 120": 2, "over 120": 5}, "percent_of_heat_by_branch": {"1": 18, "2": 17, "3": 20, "4": 4, "5": 3, "6": 3, "7 to 72": 35}, "modes_that_carry_the_most_heat": [{"branch": 3, "at": "q = (0, 0, 1/11)", "equivalent_wavevectors": 2, "frequency_cm-1": 21, "speed_km_per_s": 3.4, "lifetime_ps": 42, "percent_of_heat": 3.6}, {"branch": 3, "at": "q = (1/5, 0, 0)", "equivalent_wavevectors": 2, "frequency_cm-1": 17, "speed_km_per_s": 3.1, "lifetime_ps": 40, "percent_of_heat": 2.5}, {"branch": 3, "at": "q = (1/5, 1/5, 1/11)", "equivalent_wavevectors": 8, "frequency_cm-1": 32, "speed_km_per_s": 3.1, "lifetime_ps": 12, "percent_of_heat": 2.4}, {"branch": 3, "at": "q = (0, 1/5, 0)", "equivalent_wavevectors": 2, "frequency_cm-1": 16, "speed_km_per_s": 3.0, "lifetime_ps": 39, "percent_of_heat": 2.3}, {"branch": 3, "at": "q = (0, 1/5, 1/11)", "equivalent_wavevectors": 4, "frequency_cm-1": 27, "speed_km_per_s": 3.2, "lifetime_ps": 18, "percent_of_heat": 2.3}, {"branch": 3, "at": "q = (1/5, 0, 1/11)", "equivalent_wavevectors": 4, "frequency_cm-1": 28, "speed_km_per_s": 3.4, "lifetime_ps": 14, "percent_of_heat": 2.0}, {"branch": 3, "at": "q = (1/5, 1/5, 0)", "equivalent_wavevectors": 4, "frequency_cm-1": 24, "speed_km_per_s": 3.0, "lifetime_ps": 18, "percent_of_heat": 1.8}, {"branch": 2, "at": "q = (1/5, 0, 0)", "equivalent_wavevectors": 2, "frequency_cm-1": 12, "speed_km_per_s": 2.2, "lifetime_ps": 50, "percent_of_heat": 1.6}], "heat_capacity_weighted_anharmonic_linewidth_percent_of_frequency": 2.3, "cubic_forces_at_classical_thermal_displacements_percent_of_harmonic": 22, "four_phonon_percent_of_heat_carrying_phonons_scattering": 7, "tunnelling_percent_of_conductivity": 13}, "ground_state": {"method": "r²SCAN+rVV10", "program": "dft", "energy_above_hull_meV_per_atom": 0, "magnetic_order": "none"}, "notes_on_the_results": {"notes": ["The conductivity would be 8% higher without four-phonon scattering, and unchanged in the relaxation-time approximation.", "Our own correction for the longest sound waves, which phono3py's mesh samples poorly, gives 12% of the conductivity.", "The grains' walls are taken to scatter every phonon. The conductivity in grains includes 0.16 W/(m K) of tunnelling, which was calculated again with the walls' scattering added to the modes' widths. The values by axis within one grain include tunnelling.", "Tunnelling isn't calculated again for the mean values without four-phonon scattering and with one isotope of each element, but is held at 0.15 W/(m K).", "By the fitted force constants, the lowest optical mode at Γ is 35 cm⁻¹, moving the atoms mostly along a, with 63% of its kinetic energy on Ba (28% on Ba1 and 23% on Ba2) and 33% on Sb (17% on Sb2 and 16% on Sb1); and the lowest mode of the waves that double the cell, at q = (0, 1/2, 0), is 22 cm⁻¹, moving the atoms mostly along a, with 61% of its kinetic energy on Ba (21% on Ba1 and 20% on Ba3) and 37% on Sb (21% on Sb2 and 16% on Sb1). Under 40 cm⁻¹ the fit can be off by tens of cm⁻¹, and can hide a weak instability. A mode can be low because its atoms are heavy, so these shares needn't show which atom is held most loosely.", "A separate calculation of its harmonic spectrum, by frozen waves, found no imaginary mode at its own wavevectors."]}, "run_times": {"this_property": ["Drawing of randomly displaced supercells: 2 s on 4 vCPUs (AMD EPYC).", "r²SCAN+rVV10 single point, 62 runs: from 18 s (120 atoms, 1 k-point) to 1.9 min (120 atoms, 2×2×2 k-mesh) on 16 vCPUs (AMD EPYC), summing to 43 min.", "r²SCAN DFPT permittivity and Born charges with their ground state (24 atoms, 72 k-points, further k-points of its own for the field's response): 3.9 min on 16 vCPUs (AMD EPYC).", "phono3py and FourPhonon, phonon Boltzmann transport with three-phonon scattering and randomly sampled four-phonon processes, after a fit of force constants to given forces (24 atoms, 275 three-phonon q-points): 4.5 min on 16 vCPUs (AMD EPYC).", "Together these used 14 vCPU-hours."]}}